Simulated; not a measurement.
{"formula": "Sr2ZnHfS5", "space_group": "Cmc2_1", "property": "band gap under pressure", "method": {"name": "r²SCAN, from cells of slightly less and more volume with the shape and atoms relaxed, at 0 K", "program": "dft", "known_error": "In our tests of r²SCAN on nine mostly stiff crystals without moments, the gap's dE/d ln V was on average 1.0 eV from the measured one and its dE/dP 7 meV per GPa, though a soft crystal's error per GPa can be many times that."}, "notes": ["The slopes leave out spin–orbit coupling, which can change them.", "The remaining notes are on the crystal's structure and ground state.", "The gap in r²SCAN is typically 20 to 30% too narrow, by our tests."], "values": {"gap_slope_with_pressure_meV_per_GPa": -53.5, "gap_slope_with_log_volume_eV": 2.74, "least_direct_gap_slope_with_log_volume_eV": 2.48, "hydrostatic_bulk_modulus_GPa": 51.3}, "structure": {"cell": {"a": 3.875, "b": 17.241, "c": 12.283}, "sites": [["Sr", "4a", 0, 0.1078, 0], ["Sr", "4a", 0, 0.1255, 0.3705], ["Zn", "4a", 0, 0.4447, 0.237], ["Hf", "4a", 0, 0.2109, 0.6643], ["S", "4a", 0, 0.0612, 0.6338], ["S", "4a", 0, 0.2845, 0.0247], ["S", "4a", 0, 0.3037, 0.3048], ["S", "4a", 0, 0.3539, 0.6794], ["S", "4a", 0, 0.4999, 0.4023]], "relaxed_in": "r²SCAN", "starting_structure": "a calculated one from the Alexandria database"}, "ground_state": {"method": "r²SCAN", "program": "dft", "energy_above_hull_meV_per_atom": 24, "band_gap_eV": 1.38, "band_gap_with_spin_orbit_eV": 1.37, "magnetic_order": "none"}, "notes_on_the_results": {"notes": ["With 2% less and more volume (steps of 0.02 in ln V), and the shape and atoms relaxed, the pressure changes by +1.08 and −0.97 GPa, which is a bulk modulus of 51.3 GPa. Each 1% of volume changes a by 0.22%, b by 0.33% and c by 0.44%.", "The r²SCAN gap changes by −55 meV when squeezed and by +55 meV when stretched, so dE/d ln V is 2.74 eV and dE/dP is −53.5 meV per GPa.", "The least direct gap changes by −50 meV when squeezed and by +49 meV when stretched, so its dE/d ln V is 2.48 eV and its dE/dP is −48.3 meV per GPa."]}, "run_times": {"this_property": ["r²SCAN relaxation in a fixed cell, 8 runs (18 atoms, 120 k-points): from 22 s (3 steps) to 57 s (7 steps) on 16 vCPUs (AMD EPYC), summing to 5.1 min.", "r²SCAN single point with band energies, 3 runs (18 atoms, 24 k-points, bands at 54 k-points): 16 to 18 s each on 16 vCPUs (AMD EPYC), summing to 51 s.", "Together these used 95 vCPU-minutes."]}}